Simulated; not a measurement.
{"formula": "Mo0.25Rh0.75O2", "space_group": "P4_2/mnm", "property": "random alloy", "of": {"alloy": "Mo1-xRhxO2", "x": 0.75}, "method": {"name": "r²SCAN+U (U = 2.7 eV on Mo) on a special quasirandom cell of 60 atoms, at 0 K and without the entropy of mixing", "program": "The DFT code, and icet 4.0 for the arrangement", "known_error": "We have no test on such alloys, and in our tests on six alloys of two metals, the mixing energy missed the measured or fitted one by 17 meV per atom on average, and by 48 in Cu–Au."}, "notes": ["r²SCAN+U can choose the wrong magnetic order for an end member, or give one to a crystal that really has none.", "Spin–orbit coupling is left out, though it is strong on Rh, and can change or remove the moments, and with them the order and any gap.", "The distances are means over each shared site's 6 nearest atoms.", "The formation energy is relative to fcc Rh, Mo's fitted energy and O₂'s fitted energy.", "Our list of phases has no other structure of this formula, so none was compared."], "caution": "Some of these results are doubtful; see the notes after them.", "values": {"mixing_energy_meV_per_atom": -24.0, "interaction_parameter_eV_per_shared_site": -0.384, "formation_energy_eV_per_atom": -1.328, "net_spin_moment_μB_per_atom": 0.21, "mean_sizes_of_spin_moments_in_atomic_spheres_μB": {"Rh": 0.24, "Mo": 0.61, "O": 0.08}, "density_g_per_cm3": 6.93, "volume_Å3_per_atom": 10.64, "volume_above_vegards_law_percent": -0.4, "mean_nearest_neighbour_distances_Å": {"Mo–O": 1.97, "Rh–O": 1.98}}, "structure": {"cell": {"a": 4.537, "c": 3.102}, "sites": [[{"Mo": 0.25, "Rh": 0.75}, "2a", 0, 0, 0], ["O", "4f", 0.3053, 0.3053, 0]], "relaxed_in": "r²SCAN+U", "starting_structure": "one between the relaxed MoO2 and RhO2, both begun in the structure of MoO2, which is a calculated one from the Materials Project"}, "ground_state": {"method": "r²SCAN+U", "program": "dft", "energy_above_hull_meV_per_atom": 0}, "notes_on_the_results": {"notes": ["Among measured and predicted phases the hull is of Rh2MoO6 (P4_2/mnm) and RhO2 (P4_2/mnm), and lies 14 meV per atom below the end members in this structure, from which the mixing energy is taken. The alloy lies below that hull.", "The mixing energy takes the end members on the cell's own k-points, and would be −23.8 meV per atom with them on their usual meshes. In our tests on small cells of metals, the k-points left errors of up to 4 meV per atom in the mixing energy.", "The cell's spins were started in the ferromagnetic order that was found for RhO2, but any on Mo as they lie in MoO2, with its ions' orbitals filled as in the end members. No other start was tried, so a lower state may exist, and a real alloy's spins may be disordered. The mixing energy is taken from each end member's own lowest state, which for MoO2 is ferromagnetic.", "The cell comes out as a metal with its U, which suits insulators: a U favours moments, and an order of charges or orbitals that would open a gap can be missed.", "The structure is the supercell's average, in MoO2's symmetry, and the atoms lie up to 0.07 Å from its sites. A learned potential took the relaxation's first steps, and DFT finished it.", "One compound that might be among its lowest competing phases, Mo₄O₁₁ (from the Materials Project, space group Pna2_1, with 60 atoms in its primitive cell), went uncalculated, so the energy above the hull may be too low."]}, "run_times": {"this_property": ["r²SCAN+U single point, 32 runs: from 2 s (6 atoms, 350 k-points, light settings) to 42 s (12 atoms, 256 k-points, spin-polarised) on 4 vCPUs, summing to 6.6 min.", "r²SCAN+U single point, 6 runs (spin-polarised): from 6 s (12 atoms, 192 k-points, light settings) to 98 s (6 atoms, 1,680 k-points) on 16 vCPUs, summing to 4.3 min.", "r²SCAN+U single point (60 atoms, 168 k-points, spin-polarised): 11 min on 32 vCPUs (AMD EPYC).", "r²SCAN+U search for the lowest filling of the orbitals, 3 runs (6 atoms, 54 k-points, spin-polarised, light settings): 3 s to 1.9 min each on 4 vCPUs, summing to 2.3 min.", "r²SCAN+U relaxation, with its SCF unconverged (6 atoms, 576 k-points, spin-polarised, 1 step): 17 s on 16 vCPUs (AMD EPYC).", "r²SCAN+U relaxation, 7 runs (spin-polarised): from 31 s (12 atoms, 160 k-points, 5 steps) to 66 min (60 atoms, 80 k-points, 3 steps) on 16 vCPUs, summing to 98 min.", "r²SCAN+U relaxation, 2 runs (6 atoms, spin-polarised): 13 s (192 k-points, 4 steps) and 19 s (512 k-points, 2 steps) on 4 vCPUs (AMD EPYC).", "r²SCAN+U single point with band energies (6 atoms, 1,296 k-points, bands at 282 k-points, spin-polarised): 14 s on 16 vCPUs (Intel Xeon).", "r²SCAN+U single point with band energies (6 atoms, 1,296 k-points, bands at 15 k-points, spin-polarised): 24 s on 4 vCPUs (Intel Xeon).", "The learned potential PET-MAD, first guess at the structure, which DFT may not use (6 atoms): 10 s on 4 vCPUs (AMD EPYC).", "r²SCAN single point, 10 runs: from 3 s (6 atoms, 432 k-points, light settings) to 1.9 min (12 atoms, 216 k-points, spin-polarised, light settings) on 4 vCPUs (AMD EPYC), summing to 5.4 min.", "r²SCAN single point, 3 runs (spin-polarised): from 20 s (12 atoms, 704 k-points) to 86 s (6 atoms, 1,680 k-points) on 16 vCPUs, summing to 2.1 min.", "r²SCAN relaxation, 2 runs (6 atoms, 588 k-points, 5 steps): 22 s and 57 s (spin-polarised) on 4 vCPUs (AMD EPYC).", "r²SCAN single point with band energies (6 atoms, 1,408 k-points, bands at 328 k-points, spin-polarised): 16 s on 16 vCPUs (AMD EPYC).", "The learned potential PET-OMat, relaxations of the shaken end members, with the choice of their supercell (60 atoms): 26 s on 4 vCPUs (AMD EPYC).", "icet and the learned potential PET-OMat, search for a special quasirandom structure, and its relaxation to start DFT from (60 atoms): 30 s on 4 vCPUs (AMD EPYC).", "r²SCAN+U relaxation, unconverged (60 atoms, 80 k-points, spin-polarised, 6 steps): 67 min on 16 vCPUs (AMD EPYC).", "Together these used 53 vCPU-hours.", "Its runs, timed or not, include those on its pure end members."]}}